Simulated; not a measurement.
{"formula": "In2S", "space_group": "P31m", "property": "vacancy", "of": {"defect": "In vacancy", "site": ["In", "3c", 0.2916, 0, 0], "charge": 0}, "method": {"name": "r²SCAN+rVV10 supercell, relaxed in a fixed cell", "program": "dft", "known_error": "In 25 pure metals the vacancy's energy was 0.3 eV from the measured one on average and up to 1.1 eV off; no alloy or metallic compound was checked, and of magnetic compounds only two oxides, whose O vacancies were 0.3 and 0.9 eV too high."}, "notes": ["It is in a supercell of 54 atoms that repeats every 11.5 Å.", "Its cell was run without spin, so no moment was looked for.", "An element's sites are numbered in the order in which the structure lists them."], "caution": "Some of these results are doubtful; see the notes after them.", "structure": {"cell": {"a": 6.62, "c": 5.867}, "sites": [["In", "3c", 0.2916, 0, 0], ["In", "3c", 0.6303, 0, 0.4122], ["S", "1a", 0, 0, 0.5993], ["S", "2b", "1/3", "2/3", 0.7488]], "relaxed_in": "r²SCAN+rVV10", "starting_structure": "a guess, made by putting other elements into another crystal's structure, and relaxing or resizing it with learned potentials"}, "values": {"formation_energy_with_its_atom_put_in_its_element_eV": 0.2, "the_same_with_no_atom_moved_eV": 0.47, "element_as": "fcc In (space group Fm-3m)", "change_of_net_moment_muB": null}, "ground_state": {"method": "r²SCAN+rVV10", "program": "dft", "energy_above_hull_meV_per_atom": 79, "magnetic_order": "none"}, "notes_on_the_results": {"notes": ["Of the sites that DFT relaxed, the cheapest is In1.", "Relaxing moves the nearest atoms: 3 S by between 0.05 Å inwards and 0.15 Å outwards; 3 In by 0.16 Å inwards.", "One In lies 8.8 Å away, about as far as the supercell reaches, yet its bond to one In, which is 6.8 Å from the defect, goes from 3.30 to 3.41 Å. So the distortion may be that of the defect and its copies together, and a lone one's may differ. A learned potential (PET-OMat) gave DFT its first guesses, and found no other low minimum by pushing the atoms around this vacancy. Also relaxed: In2 from its first guess, 0.04 eV higher (its largest move is S's 0.25 Å); In2 from a pushed guess, 0.07 eV higher (its largest move is In's 1.06 Å and its shortest new contact is In–In at 3.26 Å).", "The crystal lies above a mixture that has elemental In, so In's chemical potential in it may be above the element's, which would raise the energy by as much.", "The remaining notes are on the crystal's structure and ground state.", "The crystal's relaxation began in space group P3 with 9 atoms in the primitive cell, and ended within 0.03 Å of the higher symmetry of space group P31m."]}, "run_times": {"this_property": ["The learned potential PET-OMat, relaxations of a supercell with a vacancy (53 atoms, 2 defect positions): 79 s on 16 vCPUs (AMD EPYC).", "r²SCAN+rVV10 relaxation in a fixed cell, 4 runs (18 k-points): from 66 s (54 atoms, 5 steps) to 1.7 min (53 atoms, 8 steps) on 16 vCPUs (AMD EPYC), summing to 5.5 min.", "r²SCAN+rVV10 single point, 7 runs: from 14 s (9 atoms, 750 k-points) to 4.5 min (53 atoms, 5×5×5 k-mesh) on 16 vCPUs (AMD EPYC), summing to 17 min.", "r²SCAN+rVV10 single point (9 atoms, 108 k-points): 20 s on 4 vCPUs (Intel Xeon).", "Together these used 6.4 vCPU-hours.", "Its runs, timed or not, include those on the perfect crystal, but not any shared ones behind its element's energy."]}}